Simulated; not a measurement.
{"material": "amorphous Fe₅₇B₃₅Zr₈", "nominal_atomic_percent": {"B": 35.0, "Fe": 57.0, "Zr": 8.0}, "how_its_cells_were_made": "The learned potential PET-OMat-S 1.0 cooled 4 melts of about 100 atoms (starting temperature 2500 to 2900 K) at 68 to 80 K/ps, with its pressure corrected to DFT's, to 45% of their starting temperature, and then to 300 K in a few ps. VASP, in r²SCAN at one k-point, with collinear spin from a ferromagnetic start, then relaxed each glass's atoms and volume at 0 K. So fast a quench leaves more disorder than a real glass has, and the composition may really crystallise or unmix.", "cell": "Number 4 of 4. One cell's values scatter about the glass's.", "atoms_in_the_cell": {"B": 36, "Fe": 58, "Zr": 8}, "structure": {"method": "A learned potential's quench, relaxed in r²SCAN by VASP.", "cubic_cell_side_angstrom": 10.15, "positions_angstrom": {"B": [[7.24, 6.15, 4.07], [3.7, 9.15, 1.81], [4.39, 9.59, 6.82], [5.11, 3.19, 6.34], [1.51, 4.27, 9.47], [2.45, 7.9, 9.48], [2.34, 1.24, 5.53], [8.57, 1.13, 3.61], [5.12, 4.77, 0.83], [8.98, 3.91, 4.53], [2.51, 1.53, 9.73], [9.25, 5.33, 0.63], [6.13, 2.37, 5.19], [6.43, 0.76, 9.21], [5.47, 6.86, 7.67], [1.64, 3.12, 2.31], [4.97, 0.16, 8.42], [2.08, 7.0, 3.62], [3.76, 7.93, 0.51], [8.82, 9.12, 1.09], [0.25, 9.22, 2.09], [0.77, 8.86, 5.54], [5.29, 1.92, 3.66], [5.06, 7.69, 4.24], [6.78, 3.97, 1.6], [2.89, 5.25, 6.19], [6.05, 3.97, 7.68], [5.32, 9.28, 5.24], [7.68, 3.31, 7.76], [1.69, 6.27, 2.11], [7.71, 2.03, 9.2], [5.73, 6.13, 4.94], [6.34, 7.29, 9.1], [9.32, 1.76, 9.84], [9.2, 9.76, 7.67], [10.06, 5.98, 6.73]], "Fe": [[4.4, 8.23, 8.65], [0.55, 0.39, 3.93], [5.73, 8.94, 2.79], [1.58, 6.9, 5.84], [7.17, 8.02, 4.87], [5.05, 3.05, 2.0], [3.33, 9.82, 10.01], [9.56, 0.86, 1.61], [6.18, 1.87, 7.49], [4.45, 1.22, 5.52], [5.83, 9.21, 0.16], [7.23, 2.97, 3.43], [0.2, 7.89, 3.86], [8.29, 0.01, 9.51], [3.05, 3.21, 0.81], [1.89, 8.19, 1.47], [4.37, 0.81, 2.12], [3.82, 7.19, 2.47], [8.99, 6.17, 5.02], [1.33, 4.63, 7.3], [4.67, 1.57, 9.97], [9.88, 2.71, 3.02], [9.34, 4.04, 6.56], [1.95, 0.65, 1.8], [5.25, 5.47, 9.06], [3.07, 5.86, 0.27], [9.76, 7.2, 1.55], [5.78, 5.44, 2.82], [8.46, 5.02, 2.74], [8.67, 3.33, 1.02], [6.29, 3.39, 9.76], [1.12, 2.39, 8.15], [9.53, 7.98, 6.77], [3.11, 6.32, 7.98], [0.87, 0.31, 6.67], [4.74, 3.83, 4.4], [7.04, 4.42, 5.33], [9.04, 1.6, 7.65], [8.17, 2.13, 5.52], [8.94, 9.96, 5.52], [9.42, 3.89, 9.04], [7.49, 7.38, 2.32], [3.67, 6.12, 4.55], [2.92, 3.18, 5.92], [8.47, 9.32, 3.13], [5.5, 6.94, 0.84], [7.33, 5.62, 0.39], [6.67, 0.48, 4.39], [0.57, 2.43, 5.53], [2.89, 2.18, 3.63], [8.18, 7.83, 9.78], [4.48, 7.63, 6.2], [3.28, 4.73, 2.52], [2.24, 8.6, 7.37], [4.91, 5.22, 6.55], [0.89, 2.46, 0.4], [3.06, 0.8, 7.68], [0.83, 4.71, 1.23]], "Zr": [[0.48, 6.56, 9.06], [2.96, 9.21, 4.36], [1.09, 4.83, 4.19], [7.68, 5.87, 7.61], [6.99, 1.15, 1.51], [3.67, 3.48, 8.4], [6.84, 9.11, 7.4], [0.73, 9.85, 9.49]]}}, "density": {"method": "The volume that VASP's r²SCAN gave after the learned potential's quench.", "known_error": "Against 31 measured amorphous metals it was 3% high on average, and its root-mean-square error in a change was 9%.", "g_per_cm3": 6.92}}